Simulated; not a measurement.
{"formula": "Pb2GeCl6", "space_group": "P2_1/c", "property": "Bader charges", "method": {"name": "r²SCAN+rVV10, with Bader's analysis of the density", "program": "our DFT code", "known_error": "In our tests on over 100 crystals, our DFT code's and VASP's mean charges of an element differed by 0.01 e in the median, and by about 0.3 e at most, in perchlorates, where our DFT code's match a calculation with all the electrons."}, "notes": ["A Bader charge is not an oxidation state: in a salt it's usually smaller, and in an alloy it also counts how the atoms share the space.", "Our own script averages the atoms' charges, and gives any maximum of the density on a bond between two like atoms of a non-metal or metalloid to those atoms.", "The values leave out spin–orbit coupling.", "The remaining notes are on the crystal's structure and ground state.", "Without spin–orbit coupling, the gap in r²SCAN+rVV10 of a halide of Tl or Pb is typically about 10% too narrow.", "With spin–orbit coupling a gap in r²SCAN+rVV10 is usually too narrow, so it needn't be nearer the real one than the gap without."], "structure": {"cell": {"a": 6.495, "b": 7.675, "c": 11.327, "beta": 124.1}, "sites": [["Pb", "4e", 0.2712, 0.0963, 0.7419], ["Ge", "2a", 0, 0, 0], ["Cl", "4e", 0.1352, 0.0391, 0.2648], ["Cl", "4e", 0.2104, 0.6877, 0.0567], ["Cl", "4e", 0.4037, 0.1704, 0.0621]], "relaxed_in": "r²SCAN+rVV10", "starting_structure": "a calculated one from the Alexandria database"}, "values": {"mean_charges_e": {"Pb": 1.36, "Ge": 1.16, "Cl": -0.65}, "mean_basin_volumes_Å3": {"Pb": 23.1, "Ge": 15.6, "Cl": 28.7}}, "ground_state": {"method": "r²SCAN+rVV10", "program": "our DFT code", "energy_above_hull_meV_per_atom": 44, "magnetic_order": "none"}, "run_times": {"this_property": ["Our DFT code, r²SCAN+rVV10 single point with Bader charges (18 atoms, 90 k-points): 21 s on 16 vCPUs (Intel Xeon)."]}}